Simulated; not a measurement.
{"formula": "YAlO3", "space_group": "Pnma", "property": "relaxed structure and ground state", "method": {"name": "r²SCANh", "program": "dft", "in_general": "The crystal is relaxed with density functional theory in a plane-wave PAW code, using r²SCANh, a hybrid of r²SCAN with a tenth of exact exchange, with spin. DFT starts from a learned potential's guess (PET-MAD or PET-OMat) where that lies near the starting structure, and from the starting structure too where the guess goes far. A few collinear magnetic orders are tried wherever a moment survives, and the relaxation keeps the starting symmetry unless such an order lowers it. All this is at 0 K, for perfectly ordered crystals, without zero-point energy, spin–orbit coupling, a Hubbard U or long-range dispersion forces. Here r²SCAN relaxes each crystal first and searches its magnetic orders. r²SCANh then relaxes it again on a coarser k-mesh, and its energy is corrected to the usual mesh by the change that r²SCAN shows between the two. That leaves an error of about 2 meV per atom in an insulator, and up to 20 in a metal. Where both functionals give a crystal no moments and a gap of over 0.15 eV, and r²SCAN shows that the coarser mesh displaces its structure, that is corrected in the same way."}, "structure": {"cell": {"a": 5.313, "b": 7.358, "c": 5.169}, "sites": [["Y", "4c", 0.0527, 0.25, 0.488], ["Al", "4a", 0, 0, 0], ["O", "4c", 0.4785, 0.25, 0.5835], ["O", "8d", 0.2066, 0.544, 0.7063]], "relaxed_in": "r²SCANh", "starting_structure": "a calculated one from the Materials Project", "before_relaxation": {"space_group": "Pnma", "cell": {"a": 5.317, "b": 7.372, "c": 5.176}, "sites": [["Y", "4c", 0.0523, 0.25, 0.4881], ["Al", "4a", 0, 0, 0], ["O", "4c", 0.4787, 0.25, 0.5832], ["O", "8d", 0.2066, 0.5439, 0.7063]]}}, "values": {"volume_Å3_per_atom": 10.1, "density_g_per_cm3": 5.39, "formation_energy_eV_per_atom": -3.668, "band_gap_eV": 7.19, "least_direct_gap_eV": 7.19, "magnetic_order": "none"}, "notes_on_the_results": {"notes": ["Relaxed YAlO₃: space group Pnma, 20 atoms in the primitive cell, 10.10 Å³ per atom, 5.39 g/cm³", "Neighbours: Y has 8 O at 2.25 to 2.57 Å [1 more O at 2.98 Å]. Al has 6 O (2 at 1.89, 2 at 1.90 and 2 at 1.92 Å) [AlO₆ octahedron]. O1 has 2 Al at 1.89 Å (153° apart) and 2 Y at 2.25 and 2.32 Å. O2 has 2 Al at 1.90 and 1.92 Å (152° apart) and 3 Y (1 at 2.28, 1 at 2.46 and 1 at 2.57 Å). The shortest Y–Al distance is 3.01 Å, Y–Y 3.62 Å and Al–Al 3.68 Å.", "Formation energy: −3.668 eV per atom, from hcp Y (space group P6_3/mmc, ferromagnetic in the lowest state that our search found in r²SCANh, unlike the real metal; the moments lower it by about 75 meV per atom), fcc Al (space group Fm-3m) and O₂ molecules.", "Magnetism: no moments.", "r²SCAN had relaxed the crystal to 10.18 Å³ per atom.", "Band gap (r²SCANh): 7.19 eV, direct, at Γ. The conduction bands are as low at a point near k = (0, 0, 0.13), to within 0.01 eV. On this structure r²SCAN's gap is 6.27 eV, and its least direct gap is 6.28 eV. Here k is in the reciprocal axes of the conventional cell."]}, "run_times": {"this_calculation": ["r²SCAN single point, 4 runs (20 atoms): from 5 s (3×3×3 k-mesh) to 16 s (200 k-points) on 4 vCPUs (Intel Xeon), summing to 44 s.", "r²SCAN relaxation (20 atoms, 54 k-points, 5 steps): 21 s on 4 vCPUs (Intel Xeon Platinum 8259CL).", "r²SCANh relaxation (20 atoms, 3×3×3 k-mesh, 5 steps): 25 s on 16 vCPUs (Intel Xeon).", "r²SCAN single point with band energies (20 atoms, 54 k-points, bands at 80 k-points): 5 s on 16 vCPUs (AMD EPYC).", "r²SCAN single point with band energies (20 atoms, 54 k-points, bands at 12 k-points): 8 s on 4 vCPUs (Intel Xeon).", "r²SCANh single point with band energies (20 atoms, 36 k-points, bands at 4 k-points): 16 s on 16 vCPUs (Intel Xeon).", "Together these used 17 vCPU-minutes."]}}